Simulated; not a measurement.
{"formula": "Ca3TeO4Br2", "space_group": "Amm2", "property": "effective masses", "method": {"name": "r²SCAN without spin–orbit coupling or phonons, as the bare bands' conductivity masses, averaged over each edge's carriers at 300 K", "program": "The DFT code and BoltzTraP2 26.3.1", "known_error": "We have no test on bands as narrow as its holes', whose masses depend strongly on the functional, and whose real carriers often hop as small polarons, while in our tests the electrons' masses of 12 semiconductors were 8% off HSE06's."}, "notes": ["A carrier's mass is the harmonic mean over directions.", "The distance to the next band is the least at one k-point, among the states within 0.1 eV of the edge.", "Spin–orbit coupling on its heavy atoms can change the masses markedly.", "Coordinates of k are in the reciprocal axes of the conventional cell.", "The remaining notes are on the crystal's structure and ground state.", "The gap in r²SCAN is typically 20 to 30% too narrow, by our tests."], "structure": {"cell": {"a": 5.499, "b": 5.511, "c": 12.599}, "sites": [["Ca", "2a", 0, 0, 0], ["Ca", "2a", 0, 0, 0.325], ["Ca", "2b", 0.5, 0, 0.504], ["Te", "2b", 0.5, 0, 0.8449], ["Br", "2a", 0, 0, 0.637], ["Br", "2b", 0.5, 0, 0.1494], ["O", "8f", 0.2655, 0.2346, 0.9059]], "relaxed_in": "r²SCAN", "starting_structure": "a calculated one, made by putting other elements into a structure from the Materials Project or the Crystallography Open Database and relaxing it with the learned potential PET-OMat"}, "values": {"electron_mass_mₑ": 0.92, "electron_masses_by_direction_mₑ": {"along b": 0.64, "along a": 0.69, "along c": 4.5}, "electron_density_of_states_mass_mₑ": 1.1, "effective_density_of_conduction_states_at_300_K_per_cm3": 3e+19, "conduction_bottom_at": "Γ", "distance_to_the_next_conduction_band_eV": 0.33, "hole_mass_mₑ": 3.5, "hole_masses_by_direction_mₑ": {"along b": 2.4, "along a": 2.8, "along c": 11}, "hole_density_of_states_mass_mₑ": 5.0, "effective_density_of_valence_states_at_300_K_per_cm3": 2.8e+20, "valence_top_at": "near k = (0.5, 0.46, 0)", "distance_to_the_next_valence_band_eV": 0.31}, "ground_state": {"method": "r²SCAN", "program": "dft", "energy_above_hull_meV_per_atom": 0, "magnetic_order": "none"}, "run_times": {"this_property": ["r²SCAN single point with band energies, 2 runs (10 atoms, 48 k-points): 10 s (bands at 1 k-point) and 19 s (bands at 58 k-points) on 4 vCPUs (Intel Xeon).", "r²SCAN single point with band energies, 4 runs (10 atoms, 48 k-points): from 11 s (bands at 286 k-points) to 23 s (bands at 320 k-points) on 16 vCPUs, summing to 73 s.", "BoltzTraP2, band interpolation and Boltzmann transport (10 atoms, 4 bands, 553 irreducible k-points): 4 s on 4 vCPUs (AMD EPYC).", "Together these used 22 vCPU-minutes."]}}